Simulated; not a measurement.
{"formula": "Mn3RuPt12", "space_group": "P4/mmm", "property": "magnetic ground state among collinear orders", "method": {"name": "r²SCAN", "program": "dft", "known_error": "On metals of V to Ni other than oxides and halides in our tests, it told rightly whether a magnet has a net moment or is an antiferromagnet in 82 of 96, made strong magnets' net moments 14% too large on average, and gave moments to 13 of 22 that have no magnetic order. Its competing phases and elements may have used any of our builds. Put on one zero, their energies agreed within 0.13 meV per atom in nine of ten, but about one magnetic run in fifty ended in another state."}, "notes": ["The moments are spins alone, and a site's is that within a sphere whose radius is about 0.4 of its atom's shortest bond.", "A label such as Mn1 counts that element's sites, in the structure's order.", "The values with spin–orbit coupling rest on a further run, with no atom moved and the spins started along c. All the others leave it out.", "The polarisation is averaged over about 0.1 eV.", "Moments that are too large can reverse the polarisation's sign, as they do in iron.", "In our tests r²SCAN made most magnetic metals' net moments too large, a few by over half. A weak moment can be several times too large, and even a large one may not be real.", "The magnetic orders were compared without spin–orbit coupling, which is strong on Ru, and can change which is lowest."], "caution": "Some of these results are doubtful; see the notes after them.", "values": {"magnetic_order": "ferromagnetic", "kind_of_order_is_decided_in_this_method": true, "net_moment_μB_per_formula_unit": 17.93, "magnetisation_T": 0.87, "site_moments_μB": {"Mn1": 4.08, "Mn2": 4.1, "Ru": 2.15, "Pt1": 0.2, "Pt2": 0.42, "Pt3": 0.3, "Pt4": 0.23, "Pt5": 0.39}, "spin_polarisation_at_fermi_level_percent": 9, "with_spin_orbit": {"sizes_of_spin_moments_μB": {"Mn": 4.08, "Ru": 2.01, "Pt": {"from": 0.16, "to": 0.38}}, "net_spin_moment_μB_per_formula_unit": 17.28}, "without_it_on_the_same_k_points": {"sizes_of_spin_moments_μB": {"Mn": 4.1, "Ru": 2.12, "Pt": {"from": 0.15, "to": 0.4}}, "net_spin_moment_μB_per_formula_unit": 17.61}, "list_of_orders": [{"order": "parallel spins", "energy_meV_per_magnetic_atom": 0}, {"order": "spins opposed in none of the Mn1–Mn2 pairs at 3.89 Å, all of the Mn1–Mn1 pairs at 3.91 Å and none of the Mn2–Ru pairs at 3.98 Å", "energy_meV_per_magnetic_atom": 15.4}, {"order": "spins opposed in all of the Mn1–Mn2 pairs at 3.89 Å, none of the Mn1–Mn1 pairs at 3.91 Å and none of the Mn2–Ru pairs at 3.98 Å", "energy_meV_per_magnetic_atom": 21}, {"order": "Mn opposed to Ru (spins opposed in none of the Mn1–Mn2 pairs at 3.89 Å, none of the Mn1–Mn1 pairs at 3.91 Å and all of the Mn2–Ru pairs at 3.98 Å)", "energy_meV_per_magnetic_atom": 23}]}, "structure": {"cell": {"a": 3.913, "c": 15.709}, "sites": [["Mn", "1a", 0, 0, 0], ["Mn", "2g", 0, 0, 0.2471], ["Ru", "1b", 0, 0, 0.5], ["Pt", "1c", 0.5, 0.5, 0], ["Pt", "1d", 0.5, 0.5, 0.5], ["Pt", "2h", 0.5, 0.5, 0.2494], ["Pt", "4i", 0, 0.5, 0.1244], ["Pt", "4i", 0, 0.5, 0.3745]], "relaxed_in": "r²SCAN", "starting_structure": "a calculated one from the Alexandria database"}, "ground_state": {"method": "r²SCAN", "program": "dft", "energy_above_hull_meV_per_atom": 19}, "notes_on_the_results": {"notes": ["By their coarse meshes of k-points, the list's energies can be several meV off.", "This is the lowest state found from 14 collinear starts. The list's distances and energies, per Mn or Ru atom, are from rougher runs with fewer k-points, on the structure relaxed from parallel spins. With the two compared states relaxed and with the full k-points, the best other state lies 13.2 meV per Mn or Ru atom higher. The list leaves out further states, from +23 up."]}}